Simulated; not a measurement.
{"formula": "Ca3TeO6", "space_group": "R-3", "property": "orbital make-up of the electronic states", "method": {"name": "r²SCAN, with Löwdin's projections of the states", "program": "our DFT code", "known_error": "In our tests on 61 crystals, our DFT code and VASP agreed within 0.05 eV on a centre and 1 point on a share nine times in ten, but another choice of orbitals often changes a share by 10 to 60% of itself, and typically moves a centre by 0.1 eV, or by 0.3 for an early metal's d and 0.7 for a metal's p."}, "notes": ["Our DFT code projects the states on free atoms' orbitals, made orthogonal by Löwdin's method, and our own script averages over energy, so counts and shares are approximate.", "A shell's centre is the mean energy of the middle 80% of its filled states, over all its element's atoms, and its marks are the means around their 10% and 90% points. Its count includes its share of the bonds, so a formally empty shell has one too.", "What a shell has below the lowest energy that is counted, as in the 2s bands of N, O and F, is left out, so its count can be short.", "Energies are from the valence-band top, and states are counted down to −12 eV, or −17 for Te 5s. A shell may have gaps between its marks, so its centre is a mean and needn't be a level. Weight in a distant band can pull a mark far out, and the centre too.", "The shares of the highest filled and the lowest empty state are means over any states that are degenerate with them. Those within 0.3 eV can differ, since a flatter band nearby can outweigh that state.", "The empty d shell of Ca is projected on for the shares, and not for the counts.", "The d shell of Ca is wide enough to take in part of the neighbours' states, so its weight in the filled states can be too high.", "These states are calculated without spin–orbit coupling, which would split Te 5p.", "The remaining notes are on the crystal's structure and ground state.", "The gap in r²SCAN is typically 20 to 30% too narrow, by our tests."], "caution": "Some of these results are doubtful; see the notes after them.", "values": {"filled_shells": {"Te 5s": {"electrons_per_atom": 0.6, "centre_eV": -8.53, "lower_mark_eV": -8.7, "upper_mark_eV": -8.4}, "Te 5p": {"electrons_per_atom": 1.2, "centre_eV": -4.65, "lower_mark_eV": -4.9, "upper_mark_eV": -4.4}, "O 2p": {"electrons_per_atom": 5.2, "centre_eV": -1.7, "lower_mark_eV": -4.5, "upper_mark_eV": -0.3}}, "shares_within_0.3_eV_of_the_valence_band_top_percent": {"O 2p": 95, "Ca 3d": 3, "the rest": 1}, "shares_within_0.3_eV_of_the_conduction_band_bottom_percent": {"O 2p": 31, "Te 5s": 22, "Ca 3d": 2, "the rest": 45}, "shares_of_the_highest_filled_state_percent": {"O 2p": 98, "Ca 3d": 1, "the rest": 2}, "shares_of_the_lowest_empty_state_percent": {"O 2p": 26, "Te 5s": 20, "Ca 3d": 1, "the rest": 52}}, "structure": {"cell": {"a": 5.771, "c": 13.804}, "sites": [["Ca", "3a", 0, 0, 0], ["Ca", "6c", 0, 0, 0.2691], ["Te", "3b", 0, 0, 0.5], ["O", "18f", 0.0421, 0.2887, 0.5821]], "relaxed_in": "r²SCAN", "starting_structure": "a calculated one from the Alexandria database"}, "ground_state": {"method": "r²SCAN", "program": "our DFT code", "energy_above_hull_meV_per_atom": 30, "magnetic_order": "none"}, "notes_on_the_results": {"notes": ["The rest of the states lies in shells that aren't named, such as most elements' outer s, or in no orbital, as between the atoms. At the conduction-band bottom it is so large that the named shells are a poor description. Most metals' empty p shells aren't projected on, so their neighbours' counts and shares take in part of that weight.", "The remaining notes are on the crystal's structure and ground state.", "The crystal lies 30 meV per atom above another structure of this formula, one built by analogy with a form of Mg₃TeO₆, in space group R-3 too but with its atoms arranged differently.", "Another structure of this formula, one from the Materials Project in space group P2_1/c, lies 28 meV per atom below the crystal."]}, "run_times": {"this_property": ["Our DFT code, r²SCAN single point with density of states, 2 runs (10 atoms, 6×6×6 k-mesh, 12×12×12 k-mesh for the density of states): 10 to 12 s each on 16 vCPUs (AMD EPYC).", "Of these, the runs added for the analysis of the shells (methods run: r²SCAN) used 3.2 vCPU-minutes.", "Of these, the runs added for the analysis of the band edges (methods run: r²SCAN) used 2.7 vCPU-minutes.", "A calculation may also rest on runs that weren't added for it."]}}